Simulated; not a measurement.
{"formula": "Mn2FeV3(PO4)6", "space_group": "P1", "property": "altermagnetism and spin splitting", "method": {"name": "r²SCAN+U (U = 1.7 eV on Mn, 2.5 eV on Fe and 1 eV on V)", "program": "dft", "known_error": "Its classing of a given order agreed with a second analysis for all 137 antiferromagnets in our tests, so it is as sure as the calculated order and structure."}, "notes": ["These values belong to the calculated collinear order, which may well not be the real one, and another order would have others.", "The remaining notes are on the crystal's structure and ground state.", "In our tests on oxides, the gap in r²SCAN with a U missed measured ones by 0.5 eV on average, and was about as often too wide as too narrow.", "r²SCAN+U can choose the wrong magnetic order, or give one to a crystal that really has none.", "With a U, an order of the d orbitals can distort a crystal far more than it really does."], "caution": "The crystal's structure or ground state is in some doubt; see the notes after the results.", "values": {"is_altermagnet": false, "largest_spin_moment_within_a_sphere_μB": 4.32}, "structure": {"cell": {"a": 8.498, "b": 8.506, "c": 8.525, "alpha": 60.18, "beta": 60.32, "gamma": 60.31}, "sites": [["Mn", "1a", 0, 0, 0], ["Mn", "1a", 0.499, 0.5, 0.4973], ["Fe", "1a", 0.8542, 0.8554, 0.8543], ["V", "1a", 0.1432, 0.1444, 0.1434], ["V", "1a", 0.3549, 0.3563, 0.3548], ["V", "1a", 0.6426, 0.641, 0.6405], ["P", "1a", 0.0424, 0.4576, 0.7489], ["P", "1a", 0.2486, 0.9607, 0.5402], ["P", "1a", 0.4563, 0.7508, 0.0418], ["P", "1a", 0.5401, 0.2497, 0.9601], ["P", "1a", 0.749, 0.0424, 0.4564], ["P", "1a", 0.9593, 0.5406, 0.2475], ["O", "1a", 0.0054, 0.3817, 0.1786], ["O", "1a", 0.0131, 0.6183, 0.801], ["O", "1a", 0.0643, 0.262, 0.9149], ["O", "1a", 0.0865, 0.9522, 0.7325], ["O", "1a", 0.1171, 0.4934, 0.3189], ["O", "1a", 0.1806, 0.0066, 0.3809], ["O", "1a", 0.2379, 0.4334, 0.5836], ["O", "1a", 0.2601, 0.9164, 0.0677], ["O", "1a", 0.3197, 0.1186, 0.4934], ["O", "1a", 0.381, 0.1821, 0.0038], ["O", "1a", 0.4115, 0.7669, 0.5494], ["O", "1a", 0.4314, 0.5845, 0.2378], ["O", "1a", 0.4872, 0.7014, 0.8798], ["O", "1a", 0.4935, 0.3202, 0.1176], ["O", "1a", 0.5505, 0.4127, 0.766], ["O", "1a", 0.5836, 0.2385, 0.4323], ["O", "1a", 0.6171, 0.8022, 0.0145], ["O", "1a", 0.6974, 0.8807, 0.4864], ["O", "1a", 0.7332, 0.0876, 0.951], ["O", "1a", 0.7656, 0.5494, 0.4087], ["O", "1a", 0.8013, 0.0123, 0.6174], ["O", "1a", 0.8812, 0.4904, 0.6945], ["O", "1a", 0.9149, 0.0664, 0.2612], ["O", "1a", 0.9521, 0.7335, 0.0851]], "relaxed_in": "r²SCAN+U (U = 1.7 eV on Mn, 2.5 eV on Fe and 1 eV on V)", "starting_structure": "a calculated one from the Materials Project"}, "ground_state": {"method": "r²SCAN+U", "program": "dft", "energy_above_hull_meV_per_atom": 0, "magnetic_order": "antiferromagnetic", "kind_of_order_is_decided_in_this_method": false}, "notes_on_the_results": {"notes": ["In the calculated order, spins are opposed in all of the Mn2–V3 pairs at 2.97 Å and in all of the Mn2–V2 pairs at 2.98 Å. An element's sites are numbered as they come in the structure. The real crystal's pattern can be another.", "It isn't an altermagnet, since a translation takes one spin's atoms to the other's, which makes the two spins' bands the same at every k-point. None of the orders that were searched is one.", "The remaining notes are on the crystal's structure and ground state.", "The crystal's structure is within 0.1 Å of space group R3.", "The crystal's relaxation began in space group R3 with 36 atoms in the primitive cell, and didn't keep that symmetry.", "The magnetic order is undecided, since the lowest states are too close to rank with confidence."]}}